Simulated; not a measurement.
{"formula": "Ba6SrMg5", "space_group": "Immm", "property": "plasma frequency and Fermi velocity", "method": {"name": "r²SCAN", "program": "The DFT code and BoltzTraP2 26.3.1", "known_error": "In our tests on 28 metals, its plasma frequencies missed the measured ones by 13% in the median and were mostly too high, most of all in the magnets Fe and FeSn, at 1.7 and 2.6 times the measured."}, "notes": ["BoltzTraP2 interpolated the bands from 1178 irreducible k-points. The sums over the Fermi surface are at 300 K, without spin–orbit coupling. The plasma frequency is Drude's, unscreened. All electrons are taken to have one mean free path λ, which isn't calculated. Correlations that make electrons heavier are left out."], "values": {"plasma_frequency_eV": 1.91, "rms_fermi_velocity_1e5_m_per_s": 2.57, "resistivity_times_mean_free_path_1e-16_ohm_m2": 37.5, "lowest_plasma_frequency_eV": 1.57, "highest_plasma_frequency_eV": 2.3, "resistivity_times_mean_free_path_along_best_axis_1e-16_ohm_m2": 26.6, "resistivity_times_mean_free_path_along_worst_axis_1e-16_ohm_m2": 53.5}, "structure": {"cell": {"a": 6.292, "b": 9.039, "c": 18.784}, "sites": [["Ba", "4g", 0, 0.276, 0], ["Ba", "8l", 0, 0.2367, 0.3252], ["Sr", "2b", 0, 0.5, 0.5], ["Mg", "2c", 0.5, 0.5, 0], ["Mg", "4i", 0, 0, 0.1527], ["Mg", "4j", 0.5, 0, 0.3329]], "relaxed_in": "r²SCAN", "starting_structure": "a calculated one from the Alexandria database"}, "ground_state": {"method": "r²SCAN", "program": "dft", "energy_above_hull_meV_per_atom": 50, "magnetic_order": "none"}, "notes_on_the_results": {"notes": ["The plasma frequency is 2.30 eV along a, 1.79 along c and 1.57 along b, with a root mean square of 1.91. On their own k-mesh, these sums have 0.94 states per eV and atom at the Fermi level.", "The resistivity times λ is 26.6 × 10⁻¹⁶ Ω m² along a, 42.1 along c and 53.5 along b, with a harmonic mean of 37.5."]}, "run_times": {"this_property": ["r²SCAN single point with band energies, 9 runs (12 atoms, 120 k-points): from 12 s (bands at 30 k-points) to 65 s (bands at 1,178 k-points) on 16 vCPUs (AMD EPYC), summing to 4.6 min.", "BoltzTraP2, band interpolation and Boltzmann transport, 5 runs (12 atoms): from 3 s (9 bands, 30 irreducible k-points) to 11 s (10 bands, 1,178 irreducible k-points) on 4 vCPUs (AMD EPYC), summing to 24 s.", "Together these used 75 vCPU-minutes."]}}